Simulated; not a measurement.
{"series": "H at the interfaces of Al (fcc)", "what_changes": "the other material or the faces that meet", "about": "These values are gathered from the members' own records, and the series may have further members that aren't given here. A pair of members is compared in the methods that have both. The methods disagree on it if two put it in opposite orders, each by more than any stated margin, and it's otherwise too close to tell if one is within that margin. Signs are counted likewise. A percentage is null where the mean size is within the margin. Agreement between methods doesn't show that they're right.", "quantities": [{"quantity": "segregation energy, in eV: the guest's lowest form at the interface less its lowest in the bulk, so negative where it's bound", "methods_and_checks": ["r²SCAN relaxations, from a learned potential's search, with the other methods as single points on those structures, scaled to their own lattices. They're at 0 K, with one guest in a small periodic cell. In our tests on 6 cases at interfaces, twice the area moved the lowest segregation energy by 0.04 eV on average (8% of the mean size, and at most 0.11 eV), and the change in the work of separation by 0.07 eV on average (8% of the mean size, and at most 0.18 eV). Harder searches on other potentials found a form over 0.05 eV lower, in the bulk or at the interface, in none of 20 random cases, and on the faces in 4 of 20. None of those tests had a compound wire or SiO2. Too few measurements could be compared to pass or fail our segregation energies at interfaces. Against the only one, a loosely measured enthalpy at Al's interface with Al₂O₃, r²SCAN bound the guest too weakly, by 57% of the measured size."], "members": [{"member": "coincidence interface of Al(111) with Al2-terminated α-Al2O3(0001)", "r²SCAN": -0.73, "PBEsol": -0.56, "RPBE": -0.58}, {"member": "coincidence interface of Al(111) with Ti-terminated TiN(111)", "r²SCAN": -0.73, "PBEsol": -0.65, "RPBE": -0.62}], "agreement": {"margin": 0.05, "all methods": {"on_each_member's_sign": {"agree": 2, "disagree": 0}, "on_each_pair's_order": {"agree": 0, "disagree": 0, "too_close_to_tell": 1}}, "PBEsol against r²SCAN": {"on_each_member's_sign": {"agree": 2, "disagree": 0}, "on_each_pair's_order": {"agree": 0, "disagree": 0, "too_close_to_tell": 1}, "mean_difference": 0.125, "mean_absolute_difference_as_percent_of_the_mean_size": 17.1, "mean_absolute_difference_in_changes_between_members_as_percent_of_their_mean_size": null}, "RPBE against r²SCAN": {"on_each_member's_sign": {"agree": 2, "disagree": 0}, "on_each_pair's_order": {"agree": 0, "disagree": 0, "too_close_to_tell": 1}, "mean_difference": 0.13, "mean_absolute_difference_as_percent_of_the_mean_size": 17.8, "mean_absolute_difference_in_changes_between_members_as_percent_of_their_mean_size": null}}}, {"quantity": "change in the ideal work of separation, in eV for each guest, when the interface is parted into two free faces, with the guest on the face of the wire", "methods_and_checks": ["r²SCAN relaxations, from a learned potential's search, with the other methods as single points on those structures, scaled to their own lattices. They're at 0 K, with one guest in a small periodic cell. In our tests on 6 cases at interfaces, twice the area moved the lowest segregation energy by 0.04 eV on average (8% of the mean size, and at most 0.11 eV), and the change in the work of separation by 0.07 eV on average (8% of the mean size, and at most 0.18 eV). Harder searches on other potentials found a form over 0.05 eV lower, in the bulk or at the interface, in none of 20 random cases, and on the faces in 4 of 20. None of those tests had a compound wire or SiO2. This sort missed its lab check, of the sign of a guest's effect on adhesion. With the guest in the lowest form that counted on either face, r²SCAN (in some cases r²SCAN+rVV10) had the right sign in 12 of 13 cases where it lowers a measured adhesion, and in 6 of 11 where it raises one (3 of 11 before we found values on oxides' faces unsound, and stopped counting them). With the guest kept on the wire's face those were 9 of 13 and 9 of 11. Most of the measurements are loose, and a bare face can be far more reactive than a real one."], "members": [{"member": "coincidence interface of Al(111) with Al2-terminated α-Al2O3(0001)", "note": "Relaxed again without the guest, the host of the form on the Al2O3 ends in another form, 0.84 eV below the clean parted cell in r²SCAN. The guest's energies there count from that host. If it takes that form only once the guest has gone, they're too high by as much. In r²SCAN, on the faces, the final single point has forces of up to 0.37 eV/Å, so the form may lie somewhat lower. In r²SCAN, on the faces, the cell without the guest is magnetic, which may be an artefact. The clean Al parts more easily within itself, so this isn't where the joint would break, and its own atoms may also gain by staying on the other face. So its faces are metastable, and the value of a guest that disturbs them is unsure by up to about 2.2 eV.", "r²SCAN": 0.16, "PBEsol": 0.09, "RPBE": 0.08}, {"member": "coincidence interface of Al(111) with Ti-terminated TiN(111)", "note": "Relaxed again without the guest, the host of the form on the Al ends in another form, 1.62 eV below the clean parted cell in r²SCAN. The guest's energies there count from that host. If it takes that form only once the guest has gone, they're too high by as much. In r²SCAN, PBEsol and RPBE, on the faces, the cell without the guest is magnetic, and the guest can change its moments. The clean Al parts more easily within itself, so this isn't where the joint would break, and its own atoms may also gain by staying on the other face. So its faces are metastable, and the value of a guest that disturbs them is unsure by up to about 1.6 eV.", "r²SCAN": -0.18, "PBEsol": -0.08, "RPBE": -0.19}], "agreement": {"margin": 0.05, "all methods": {"on_each_member's_sign": {"agree": 2, "disagree": 0}, "on_each_pair's_order": {"agree": 1, "disagree": 0}}, "PBEsol against r²SCAN": {"on_each_member's_sign": {"agree": 2, "disagree": 0}, "on_each_pair's_order": {"agree": 1, "disagree": 0}, "mean_difference": 0.015, "mean_absolute_difference_as_percent_of_the_mean_size": 50.0, "mean_absolute_difference_in_changes_between_members_as_percent_of_their_mean_size": 50.0}, "RPBE against r²SCAN": {"on_each_member's_sign": {"agree": 2, "disagree": 0}, "on_each_pair's_order": {"agree": 1, "disagree": 0}, "mean_difference": -0.045, "mean_absolute_difference_as_percent_of_the_mean_size": 26.5, "mean_absolute_difference_in_changes_between_members_as_percent_of_their_mean_size": 20.6}}}, {"quantity": "change in the ideal work of separation, in eV for each guest, when the interface is parted into two free faces, with the guest on the face of the other material", "methods_and_checks": ["r²SCAN relaxations, from a learned potential's search, with the other methods as single points on those structures, scaled to their own lattices. They're at 0 K, with one guest in a small periodic cell. In our tests on 6 cases at interfaces, twice the area moved the lowest segregation energy by 0.04 eV on average (8% of the mean size, and at most 0.11 eV), and the change in the work of separation by 0.07 eV on average (8% of the mean size, and at most 0.18 eV). Harder searches on other potentials found a form over 0.05 eV lower, in the bulk or at the interface, in none of 20 random cases, and on the faces in 4 of 20. None of those tests had a compound wire or SiO2. This sort missed its lab check, of the sign of a guest's effect on adhesion. With the guest in the lowest form that counted on either face, r²SCAN (in some cases r²SCAN+rVV10) had the right sign in 12 of 13 cases where it lowers a measured adhesion, and in 6 of 11 where it raises one (3 of 11 before we found values on oxides' faces unsound, and stopped counting them). With the guest kept on the wire's face those were 9 of 13 and 9 of 11. Most of the measurements are loose, and a bare face can be far more reactive than a real one."], "members": [{"member": "coincidence interface of Al(111) with Al2-terminated α-Al2O3(0001)", "note": "Relaxed again without the guest, the host of the form on the Al2O3 ends in another form, 0.84 eV below the clean parted cell in r²SCAN. The guest's energies there count from that host. If it takes that form only once the guest has gone, they're too high by as much. In r²SCAN, on the faces, the final single point has forces of up to 0.37 eV/Å, so the form may lie somewhat lower. In r²SCAN, on the faces, the cell without the guest is magnetic, which may be an artefact. The clean Al parts more easily within itself, so this isn't where the joint would break, and its own atoms may also gain by staying on the other face. So its faces are metastable, and the value of a guest that disturbs them is unsure by up to about 2.2 eV.", "r²SCAN": -1.15, "PBEsol": -0.87, "RPBE": -1.04}, {"member": "coincidence interface of Al(111) with Ti-terminated TiN(111)", "note": "Relaxed again without the guest, the host of the form on the Al ends in another form, 1.62 eV below the clean parted cell in r²SCAN. The guest's energies there count from that host. If it takes that form only once the guest has gone, they're too high by as much. In r²SCAN, PBEsol and RPBE, on the faces, the cell without the guest is magnetic, and the guest can change its moments. The clean Al parts more easily within itself, so this isn't where the joint would break, and its own atoms may also gain by staying on the other face. So its faces are metastable, and the value of a guest that disturbs them is unsure by up to about 1.6 eV.", "r²SCAN": -1.4, "PBEsol": -1.37, "RPBE": -1.37}], "agreement": {"margin": 0.05, "all methods": {"on_each_member's_sign": {"agree": 2, "disagree": 0}, "on_each_pair's_order": {"agree": 1, "disagree": 0}}, "PBEsol against r²SCAN": {"on_each_member's_sign": {"agree": 2, "disagree": 0}, "on_each_pair's_order": {"agree": 1, "disagree": 0}, "mean_difference": 0.155, "mean_absolute_difference_as_percent_of_the_mean_size": 12.2, "mean_absolute_difference_in_changes_between_members_as_percent_of_their_mean_size": 100.0}, "RPBE against r²SCAN": {"on_each_member's_sign": {"agree": 2, "disagree": 0}, "on_each_pair's_order": {"agree": 1, "disagree": 0}, "mean_difference": 0.07, "mean_absolute_difference_as_percent_of_the_mean_size": 5.5, "mean_absolute_difference_in_changes_between_members_as_percent_of_their_mean_size": 32.0}}}]}